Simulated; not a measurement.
{"formula": "BaMnSi2S6", "space_group": "C2/c", "property": "magnetic ordering temperature, exchange couplings and magnons", "method": {"name": "r²SCAN fit to collinear orders' energies, with a classical Monte Carlo", "program": "The DFT code and UppASD 6.0.2", "known_error": "On insulators in our tests, it came within a quarter of the measured ordering temperature for 8 of 17, and was mostly too high."}, "notes": ["These values belong to the calculated collinear order, which may well not be the real one, and another order would have others.", "The couplings are from the energies of collinear orders, with the relaxed crystal held. 10 runs were made, in cells of up to 40 atoms. The k-meshes have 12 to 24 points.", "The Curie–Weiss temperature is much rougher than an ordering temperature, and can have the wrong sign where couplings compete.", "With the same couplings, quantum spins S would have mean-field and Curie–Weiss temperatures (S + 1)/S times as large as these classical ones.", "For Cr, Mn, Fe and Ni, r²SCAN's couplings are about 1.2 to 2.2 times too strong (judging by Alaei et al., arXiv:2504.15764). Classical spins order too low, which partly hides that in the temperature.", "The remaining notes are on the crystal's structure and ground state.", "r²SCAN can choose the wrong magnetic order, or give one to a crystal that really has none."], "caution": "Some of these results are doubtful; see the notes after them.", "values": {"neel_temperature_K": null}, "structure": {"cell": {"a": 12.43, "b": 11.466, "c": 6.672, "beta": 107.33}, "sites": [["Ba", "4e", 0, 0.1928, 0.25], ["Mn", "4e", 0, 0.607, 0.25], ["Si", "8f", 0.2181, 0.0903, 0.7738], ["S", "8f", 0.1071, 0.4285, 0.1364], ["S", "8f", 0.1383, 0.0276, 0.0062], ["S", "8f", 0.1583, 0.2586, 0.696]], "relaxed_in": "r²SCAN", "starting_structure": "a calculated one from the Alexandria database"}, "ground_state": {"method": "r²SCAN", "program": "dft", "energy_above_hull_meV_per_atom": 73, "magnetic_order": "antiferromagnetic"}, "notes_on_the_results": {"notes": ["The fit is too poor for any of the figures below to be given as a value. Such a misfit comes from couplings of more than two spins, from orbitals that are filled differently in different orders, or from longer couplings than could be fitted.", "They are fitted to E = −Σ J e·e over pairs of unit vectors, so a positive J favours parallel spins. There are 3 couplings, out to 6.9 Å, which take in those of longer bonds. Of the couplings, 1 is too small to tell from none, and taken as none. The fit misses the energies by 1.6 meV per spin, where those energies span 13 meV per spin. The spins are Mn 5.0 μB, by the orders' net moments.", "The chief couplings in meV, each with the first atom's number of such neighbours and how their spins lie: Mn–Mn −3.46 (2 at 4.14 Å, opposed), −2.22 (2 at 6.94 Å, parallel).", "All of one atom's couplings add up to: Mn +2.49 meV. In such a sum each counts as positive where it favours this order. In the model, parallel spins lie 6.9 meV per spin above this order, with the structure held.", "Cooled in UppASD, the model ends in another collinear order, 4.4 meV per spin below this order. That gain is 78.1% of the cooled state's energy. In that state the Mn–Mn pairs at 6.94 Å that are parallel in this order have a mean cosine of −1.00.", "In a classical Monte Carlo (UppASD) the cooled state orders at 27 K, against 44 K in mean field. That state isn't the collinear order that was calculated. The Curie–Weiss temperature is −44 K for these classical spins.", "The remaining notes are on the crystal's structure and ground state.", "Without a U, the gap in r²SCAN of a compound with moments on an open d shell can be several times too narrow."]}, "run_times": {"this_property": ["r²SCAN single point, 8 runs (40 atoms, 12 k-points, spin-polarised): 11 to 16 s each on 16 vCPUs (AMD EPYC), summing to 1.8 min.", "r²SCAN single point, 2 runs (20 atoms, 24 k-points, spin-polarised): 25 to 28 s each on 4 vCPUs (AMD EPYC).", "UppASD, classical Heisenberg Monte Carlo temperature scan with the model's ground state (4 spins and 8 couplings per cell, supercells of some thousands of spins): 32 s on 16 vCPUs (AMD EPYC).", "Together these used 40 vCPU-minutes."]}}